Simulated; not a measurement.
{"formula": "Ag3Sc3SnSe8", "space_group": "R-3m", "property": "band gap", "method": {"name": "HSE06, without phonons or spin–orbit coupling, but for the values that name the coupling", "program": "dft", "known_error": "In our tests on 80 compounds of Cu or Ag, HSE06 missed the measured gap by 0.35 eV on average, and was usually too narrow."}, "notes": ["The change that spin–orbit coupling makes to the gap is from HSE06 made self-consistent with it.", "Coordinates of k are in the reciprocal axes of the conventional cell.", "The remaining notes are on the crystal's structure and ground state.", "r²SCAN puts Cu's and Ag's filled d levels too high, so such a compound's gap is typically 0.6 to 1.1 eV too narrow, and can close."], "structure": {"cell": {"a": 7.81, "c": 19.923}, "sites": [["Ag", "9d", 0.5, 0, 0.5], ["Sc", "9e", 0.5, 0, 0], ["Sn", "3a", 0, 0, 0], ["Se", "6c", 0, 0, 0.2582], ["Se", "18h", 0.1678, 0.8322, 0.589]], "relaxed_in": "r²SCAN", "starting_structure": "a calculated one from the Alexandria database"}, "values": {"band_gap_eV": 0.4, "gap_type": "indirect", "valence_top_at": "zone-boundary point k = (0, 0, 1.5)", "conduction_bottom_at": "Γ", "least_direct_gap_eV": 0.6, "least_direct_gap_at": "zone-boundary point k = (0, 0, 1.5)", "band_gap_with_spin_orbit_eV": 0.28, "least_direct_gap_with_spin_orbit_eV": 0.48}, "ground_state": {"method": "r²SCAN", "program": "dft", "energy_above_hull_meV_per_atom": 41, "band_gap_eV": 0.0, "band_gap_with_spin_orbit_eV": 0.0, "magnetic_order": "none"}, "run_times": {"this_property": ["HSE06 single point with band energies, 6 runs (15 atoms): from 36 s (3×3×3 k-mesh, bands at 3 k-points) to 67 s (50 k-points, bands at 3 k-points) on 16 vCPUs (AMD EPYC), summing to 4.6 min.", "HSE06 single point, 2 runs (15 atoms): 19 s (3×3×3 k-mesh) and 29 s (50 k-points) on 16 vCPUs (AMD EPYC).", "HSE06+SOC single point with band energies, 2 runs (15 atoms, 3×3×3 k-mesh): 3.9 min (bands at 1 k-point) and 5.2 min (bands at 3 k-points) on 16 vCPUs (AMD EPYC).", "Together these used 3.8 vCPU-hours."]}}